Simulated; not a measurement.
{"formula": "Hf5Ge2Si2", "space_group": "Cmce", "property": "plasma frequency and Fermi velocity", "method": {"name": "r²SCAN", "program": "The DFT code and BoltzTraP2 26.3.1", "known_error": "In our tests on 28 metals, its plasma frequencies missed the measured ones by 13% in the median and were mostly too high, most of all in the magnets Fe and FeSn, at 1.7 and 2.6 times the measured."}, "notes": ["BoltzTraP2 interpolated the bands from 754 irreducible k-points. The sums over the Fermi surface are at 300 K, without spin–orbit coupling. The plasma frequency is Drude's, unscreened. All electrons are taken to have one mean free path λ, which isn't calculated. Correlations that make electrons heavier are left out."], "values": {"plasma_frequency_eV": 2.72, "rms_fermi_velocity_1e5_m_per_s": 3.0, "resistivity_times_mean_free_path_1e-16_ohm_m2": 21.3, "lowest_plasma_frequency_eV": 2.5, "highest_plasma_frequency_eV": 2.93, "resistivity_times_mean_free_path_along_best_axis_1e-16_ohm_m2": 18.3, "resistivity_times_mean_free_path_along_worst_axis_1e-16_ohm_m2": 24.2}, "structure": {"cell": {"a": 13.486, "b": 7.048, "c": 7.008}, "sites": [["Hf", "4a", 0, 0, 0], ["Hf", "16g", 0.1337, 0.1683, 0.3323], ["Ge", "8d", 0.2054, 0, 0], ["Si", "8f", 0, 0.1262, 0.6255]], "relaxed_in": "r²SCAN", "starting_structure": "a calculated one from the Alexandria database"}, "ground_state": {"method": "r²SCAN", "program": "dft", "energy_above_hull_meV_per_atom": 19, "magnetic_order": "none"}, "notes_on_the_results": {"notes": ["The plasma frequency is 2.93 eV along b, 2.70 along c and 2.50 along a, with a root mean square of 2.72. On their own k-mesh, these sums have 0.58 states per eV and atom at the Fermi level.", "The resistivity times λ is 18.3 × 10⁻¹⁶ Ω m² along b, 22.3 along c and 24.2 along a, with a harmonic mean of 21.3."]}, "run_times": {"this_property": ["r²SCAN single point with band energies, 7 runs (18 atoms, 128 k-points): from 23 s (bands at 52 k-points) to 1.8 min (bands at 320 k-points) on 16 vCPUs, summing to 7.2 min.", "BoltzTraP2, band interpolation and Boltzmann transport, 4 runs (18 atoms, 9 bands): from 3 s (115 irreducible k-points) to 7 s (754 irreducible k-points) on 4 vCPUs (AMD EPYC), summing to 19 s.", "Together these used 1.9 vCPU-hours."]}}